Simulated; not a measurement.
{"formula": "Sr3Au4Ge4", "space_group": "Immm", "property": "Mössbauer parameters", "of": {"nucleus": "197Au"}, "method": {"name": "r²SCAN", "program": "our DFT code", "known_error": "Those of linear gold(I) were 11 to 38% too small, and those of square-planar gold(III) up to 1.9 mm/s off, most of all where the measured one is near zero."}, "notes": ["Spin–orbit coupling is left out, which can move the gradients at and beside Au. In our tests it moved some heavy elements' by next to nothing, and Bi's in Bi₂Se₃ by over half.", "Where the asymmetry is near 1, the signs and Vzz's axis say little.", "The line was fitted to shifts from −1.47 to +2.45 mm/s, so one outside that range may be further off."], "caution": "Some of these results are doubtful; see the notes after them.", "structure": {"cell": {"a": 4.495, "b": 4.497, "c": 25.921}, "sites": [["Sr", "2a", 0, 0, 0], ["Sr", "4j", 0.5, 0, 0.3509], ["Au", "4i", 0, 0, 0.4459], ["Au", "4j", 0.5, 0, 0.1958], ["Ge", "4i", 0, 0, 0.2498], ["Ge", "4j", 0.5, 0, 0.0972]], "relaxed_in": "r²SCAN", "starting_structure": "a calculated one from the Alexandria database"}, "values": {"sites": {"Au1": {"isomer_shift_mm_per_s": null, "quadrupole_splitting_mm_per_s": 3.74, "Vzz_1e21_V_per_m2": 31.7, "asymmetry": 0.85, "Vzz_axis": "along a"}, "Au2": {"isomer_shift_mm_per_s": null, "quadrupole_splitting_mm_per_s": -0.7, "Vzz_1e21_V_per_m2": -6.17, "asymmetry": 0.66, "Vzz_axis": "along c (towards a neighbouring Ge)"}}}, "ground_state": {"method": "r²SCAN", "program": "our DFT code", "energy_above_hull_meV_per_atom": 41, "magnetic_order": "none"}, "repeats": [{"of": "a Mössbauer calculation", "report": ["Where the record gives no value, any figure that this repeat has for it isn't a value either.", "Mössbauer parameters of ¹⁹⁷Au, by VASP in r²SCAN, for the crystal at rest and without moments. Every atom is held where it was in our DFT code's calculation of the quadrupole splitting.", "Au1: quadrupole splitting +4.17 mm/s, from Vzz = +34.5 along a and η = 0.94.", "Au2: quadrupole splitting −0.82 mm/s, from Vzz = −7.30 along c (towards a neighbouring Ge) and η = 0.62.", "The isomer shift isn't repeated, since VASP gives no density at a nucleus.", "Vzz is in 10²¹ V/m², and the splitting is for Q = +547 mb.", "Spin–orbit coupling is left out, which can move the gradients at and beside Au.", "The number of sites follows from the structure, which the repeat holds, so it isn't checked.", "In our repeats of about 150 crystals, VASP's gradients of over 10²¹ V/m² at Os to Hg differed in size from those of our DFT code by a median 19%, and were the larger four times in five."]}], "notes_on_the_results": {"notes": ["The parameters are for atoms at rest. Velocities are for the γ ray of 77.3 keV. The splitting has the sign of eQVzz, for the ground level's tabulated quadrupole moment Q of +547 mb (Stone, IAEA, INDC(NDS)-0833, 2021). A site's number counts its element's sites in the structure's order.", "At Au1 the isomer shift comes out as +4.65 mm/s.", "At Au2 the isomer shift comes out as +3.75 mm/s.", "At Au2, a coarser mesh of k-points changes the quadrupole splitting by 0.04 mm/s.", "By Löwdin's projections in our DFT code, Au1's d orbitals hold 9.63 electrons, and dxy + dx²−y² − (dxz + dyz)/2 − dz² is −0.06, with z along the axis of Vzz; Au2's d orbitals hold 9.53 electrons, and dxy + dx²−y² − (dxz + dyz)/2 − dz² is 0.00, with z along the axis of Vzz. These counts move charge from anions to cations, so they compare only between sites with like neighbours, and to about 0.03 electron. A positive imbalance makes Vzz more positive, but uneven p orbitals, which aren't counted, often outweigh it.", "The isomer shift is against a source in Pt, from the density at the nucleus by a straight line that is fitted to the measured shifts of 12 sites. It misses those by nearly a fifth of their range, so the shift isn't given as a value.", "The remaining notes are on the crystal's structure and ground state.", "The crystal lies 41 meV per atom above another structure of this formula, one from OQMD in space group Immm too but with its atoms arranged differently."]}, "run_times": {"this_property": ["Our DFT code, r²SCAN single point with electric field gradients (11 atoms, 768 k-points): 52 s on 4 vCPUs (Intel Xeon).", "Our DFT code, r²SCAN single point with electric field gradients on a coarser k-mesh as a check (11 atoms, 324 k-points): 29 s on 4 vCPUs (Intel Xeon).", "Our DFT code, r²SCAN single point (11 atoms, 324 k-points): 1.7 min on 4 vCPUs (Intel Xeon).", "Together these used 12 vCPU-minutes."]}}